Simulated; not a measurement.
{"material": "PdGa₅ on O-terminated diamond(111)", "family": "contacts to diamond", "design": {"semiconductor": "diamond", "face": "(111)", "contact": "PdGa5", "termination": "O"}, "name": "PdGa₅ on O-terminated diamond(111)", "semiconductor": "diamond", "semiconductor_face": "(111)", "contact": "PdGa5", "contact_structure": "relaxed from COD 1522867", "contact_space_group": "I4/mcm", "spin": "none, so any magnetic order is left out", "terminating_element": "O", "segregated_element": null, "method": "Periodic cells of alternating semiconductor and contact, each with two interfaces and its own orientation of the contact, which takes the strain. The learned potential PET-MAD chose each cell's endings and arrangement. Our DFT code then relaxed all but the semiconductor's middle in r²SCAN (PAW, 480 eV). A barrier joins r²SCAN's Fermi level to the bulk's HSE06 band edges through the electrostatic potential in that middle, with spin–orbit coupling in the valence edge. It and the interface energy are means of the cell's two interfaces. The interface energy is against the bulk semiconductor and the strained contact, whose strain energy is the learned potential's, at the chemical potentials given, which are in the middle of any range that is left free, and against the pure element for any added atoms. That with no reservoir has each cell at the potentials that favour it least, of those that the two crystals allow. A relaxation has settled once its forces are under 0.12 eV/Å and the next step promises under 0.03 eV, or once they are under 0.35 eV/Å and two steps have gained under 0.03 eV.", "check_against_measurements": {"summary": "This method failed its comparison with measurements on such contacts. Against published hole barriers of 38 contacts on bare or terminated diamond, it was 0.62 eV off (root mean square), and 0.31 eV too high on average. The difference between two contacts or terminations was 0.66 eV off, which ties with the 0.67 eV of predicting none. Compounds and interface energies are unchecked. That comparison came before terminated faces were made to keep their order, and a rerun of most of those cases was no better. The calculated gap is 5.30 eV, against a measured 5.47 (as quoted by Baumann and Nemanich, Journal of Applied Physics 83, 2072, 1998). So these values are this method's, and aren't known to be a real contact's.", "properties": {}}, "notes": ["the interface energy includes the added atoms' binding, against their own gas or crystal, so it can be negative", "every interface is clean and at 0 K; the search lets the outer 3 to 4 Å of each crystal mix, which for a reactive metal can take up most or all of the contact, as that may be only 11 Å thick", "the search is short and can miss the lowest arrangement, and the barriers have no image lowering or band bending", "the k-mesh is shifted to leave out the zone's centre, so states at a band's very edge aren't sampled; a negative barrier means that the Fermi level lies in the band, and its size is rough", "VASP supplied the band edges' small steps from the k-mesh to the true extrema, and the spin–orbit shift", "each face has one terminating atom for each of its outer atoms, and the search favoured arrangements that keep that layer on it under the contact"], "electron_barrier_eV": 4.17, "hole_barrier_eV": 1.12, "hse06_band_gap_eV": 5.3, "interface_energy_J_per_m2": -3.86, "interface_energy_with_no_reservoir_J_per_m2": -3.77, "values_are": "means over the cells", "cells_without_a_result": 0, "barrier_standard_error_eV": 0.3, "barrier_standard_error_is": "from the 0.52 eV by which such a contact's cells usually scatter", "chemical_potentials_against_the_elements_eV": {"C": 0.0, "Pd": -0.66, "Ga": -0.13}, "cells": [{"contact_face": "(110)", "contact_strains_percent": [1.6, -4.2], "area_angstrom2": 43.9, "formula": "C176Ga26O16Pd6", "electron_barrier_eV": 4.2, "hole_barrier_eV": 1.1, "interface_energy_J_per_m2": -4.0, "k_mesh": [4, 4, 1], "largest_force_eV_per_angstrom": 0.317, "relaxation_settled": true, "thickest_mixed_layer_angstrom": 0.0, "contact_atoms": 32, "contact_atoms_over_3.6_angstrom_from_the_semiconductors": 24, "structure_from_the_learned_potential": {"lattice_angstrom": [[-1.259, 6.541, 0.0], [-6.294, -2.18, 0.0], [2.42, 1.463, 38.354]], "species": ["Ga", "Ga", "Pd", "Pd", "Ga", "Ga", "Ga", "Ga", "Ga", "Ga", "Ga", "Ga", "O", "O", "O", "O", "O", "O", "O", "O", "C", "C", "C", "C", "C", "C", "C", "C", "C", "C", "C", "C", "C", "C", "C", "C", "C", "C", "C", "C", "C", "C", "C", "C", "C", "C", "C", "C", "C", "C", "C", "C", "C", "C", "C", "C", "C", "C", "C", "C", "C", "C", "C", "C", "C", "C", "C", "C", "C", "C", "C", "C", "C", "C", "C", "C", "C", "C", "C", "C", "C", "C", "C", "C", "C", "C", "C", "C", "C", "C", "C", "C", "C", "C", "C", "C", "C", "C", "C", "C", "C", "C", "C", "C", "C", "C", "C", "C", "C", "C", "C", "C", "C", "C", "C", "C", "C", "C", "C", "C", "C", "C", "C", "C", "C", "C", "C", "C", "C", "C", "C", "C", "C", "C", "C", "C", "C", "C", "C", "C", "C", "C", "C", "C", "C", "C", "C", "C", "C", "C", "C", "C", "C", "C", "C", "C", "C", "C", "C", "C", "C", "C", "C", "C", "C", "C", "C", "C", "C", "C", "C", "C", "C", "C", "C", "C", "C", "C", "C", "C", "C", "C", "C", "C", "C", "C", "C", "C", "C", "C", "C", "C", "C", "C", "C", "C", "O", "O", "O", "O", "O", "O", "O", "O", "Ga", "Ga", "Ga", "Ga", "Ga", "Ga", "Ga", "Pd", "Pd", "Ga", "Ga", "Ga", "Ga", "Ga", "Pd", "Ga", "Ga", "Pd", "Ga", "Ga"], "cartesian_positions_angstrom": [[-1.452, 4.159, -16.844], [-3.014, 1.372, -16.816], [-5.282, 1.506, -15.446], [-2.67, 6.029, -15.444], [-6.408, 3.75, -15.314], [-3.921, -0.658, -15.307], [-3.407, 3.442, -15.226], [-0.782, 1.927, -15.258], [-5.185, 1.538, -13.02], [-2.661, 5.907, -13.018], [-2.388, 2.837, -12.995], [-4.878, -1.541, -12.964], [-2.514, 4.373, -11.939], [-3.785, 2.174, -11.94], [-0.003, 0.0, -11.935], [-5.039, 0.01, -11.935], [-2.623, 0.059, -11.908], [-1.146, 2.12, -11.924], [-6.397, 2.247, -11.91], [-4.906, 4.289, -11.9], [-2.525, 0.01, -10.543], [-1.244, 2.179, -10.553], [-6.3, 2.194, -10.545], [-5.017, 4.352, -10.54], [-2.515, 4.371, -10.535], [-3.779, 2.18, -10.534], [-0.0, 0.004, -10.531], [-5.036, 0.008, -10.529], [-2.514, 2.909, -10.032], [-5.03, -1.451, -10.025], [-6.292, 0.734, -10.01], [-3.778, 0.731, -10.004], [-5.032, 2.908, -10.004], [-3.773, 5.091, -10.006], [-1.258, 5.094, -10.007], [-1.254, 0.73, -10.011], [-6.292, 0.731, -8.475], [-2.513, 2.909, -8.483], [-3.777, 0.73, -8.474], [-5.029, 2.904, -8.473], [-1.258, 5.088, -8.475], [-3.77, 5.093, -8.473], [-5.031, -1.45, -8.481], [-1.253, 0.73, -8.477], [-6.289, -0.723, -7.958], [-6.291, 3.635, -7.961], [-3.77, 3.636, -7.959], [-2.516, 1.454, -7.964], [-3.773, -0.722, -7.959], [-1.256, 3.635, -7.962], [-2.513, 5.819, -7.954], [-5.032, 1.453, -7.956], [-6.293, 3.637, -6.419], [-6.291, -0.725, -6.42], [-2.514, 1.458, -6.421], [-3.775, 3.634, -6.419], [-3.776, -0.725, -6.421], [-1.26, 3.635, -6.423], [-2.515, 5.815, -6.418], [-5.035, 1.455, -6.419], [-2.515, 0.001, -5.908], [-6.295, 2.181, -5.906], [-1.254, 2.184, -5.907], [-5.034, 0.001, -5.905], [-5.033, 4.364, -5.907], [-3.775, 2.181, -5.903], [-1.258, 6.544, -5.906], [-2.517, 4.362, -5.907], [-2.523, -0.0, -4.365], [-6.298, 2.183, -4.364], [-1.259, 2.182, -4.366], [-5.035, -0.002, -4.366], [-7.554, 4.362, -4.366], [-5.035, 4.36, -4.368], [-2.519, 4.358, -4.368], [-3.778, 2.18, -4.361], [-5.034, -1.454, -3.853], [-6.292, 0.727, -3.853], [-3.776, 5.085, -3.852], [-3.78, 0.726, -3.849], [-5.037, 2.909, -3.851], [-1.264, 5.089, -3.852], [-1.262, 0.728, -3.853], [-2.518, 2.907, -3.851], [-5.036, -1.454, -2.313], [-6.294, 0.727, -2.313], [-3.777, 5.088, -2.313], [-3.777, 0.727, -2.313], [-5.036, 2.907, -2.313], [-1.259, 5.088, -2.313], [-1.259, 0.727, -2.313], [-2.518, 2.907, -2.313], [-3.777, -0.727, -1.799], [-5.036, 1.454, -1.799], [-2.518, 5.814, -1.799], [-2.518, 1.454, -1.799], [-3.777, 3.634, -1.799], [-6.294, 3.634, -1.799], [-6.294, -0.727, -1.799], [-1.259, 3.634, -1.799], [-3.777, -0.727, -0.257], [-5.036, 1.454, -0.257], [-2.518, 5.814, -0.257], [-2.518, 1.454, -0.257], [-3.777, 3.634, -0.257], [-6.294, 3.634, -0.257], [-6.294, -0.727, -0.257], [-1.259, 3.634, -0.257], [-2.518, 0.0, 0.257], [-3.777, 2.18, 0.257], [-6.294, -2.18, 0.257], [-1.259, 2.18, 0.257], [-2.518, 4.361, 0.257], [-5.036, 4.361, 0.257], [-5.036, 0.0, 0.257], [-6.294, 2.18, 0.257], [-2.518, 0.0, 1.799], [-3.777, 2.18, 1.799], [-6.294, -2.18, 1.799], [-1.259, 2.18, 1.799], [-2.518, 4.361, 1.799], [-5.036, 4.361, 1.799], [-5.036, 0.0, 1.799], [-6.294, 2.18, 1.799], [-1.259, 0.727, 2.313], [-2.518, 2.907, 2.313], [-5.036, -1.454, 2.313], [-6.294, 0.727, 2.313], [-1.259, 5.088, 2.313], [-3.777, 5.088, 2.313], [-3.777, 0.727, 2.313], [-5.036, 2.907, 2.313], [-1.258, 0.728, 3.853], [-2.52, 2.909, 3.853], [-5.036, -1.456, 3.852], [-6.296, 0.727, 3.852], [-1.259, 5.089, 3.852], [-3.779, 5.088, 3.852], [-3.778, 0.728, 3.851], [-5.036, 2.907, 3.851], [-2.519, 5.814, 4.363], [-3.78, 3.634, 4.365], [-2.519, 1.454, 4.362], [-5.037, 1.454, 4.364], [-3.779, -0.726, 4.363], [-1.26, 3.635, 4.364], [-6.294, 3.633, 4.366], [-6.294, -0.726, 4.365], [-2.517, 5.813, 5.904], [-2.517, 1.456, 5.902], [-3.776, 3.636, 5.905], [-1.259, 3.635, 5.905], [-5.035, 1.454, 5.905], [-6.295, 3.636, 5.905], [-6.297, -0.727, 5.905], [-3.777, -0.724, 5.903], [-2.518, 4.36, 6.42], [-3.775, 2.182, 6.418], [-5.036, 4.364, 6.416], [-1.261, 2.182, 6.418], [-6.293, 2.181, 6.416], [-0.0, 0.001, 6.419], [-5.038, -0.002, 6.416], [-2.515, 0.001, 6.414], [-2.516, 4.363, 7.958], [-6.295, 2.18, 7.953], [-3.775, 2.18, 7.958], [-1.257, 6.543, 7.959], [-1.26, 2.18, 7.956], [-2.518, 0.0, 7.95], [-5.033, 4.362, 7.956], [-5.037, -0.0, 7.956], [-3.774, 0.722, 8.465], [-5.036, 2.908, 8.471], [-6.298, 0.727, 8.472], [-1.256, 5.087, 8.471], [-2.518, 2.912, 8.475], [-1.26, 0.725, 8.472], [-3.776, 5.09, 8.474], [-5.034, -1.451, 8.477], [-3.776, 0.727, 9.993], [-1.256, 5.086, 10.002], [-5.034, 2.91, 10.004], [-6.296, 0.724, 10.007], [-1.26, 0.726, 10.006], [-3.776, 5.088, 10.01], [-2.52, 2.91, 10.019], [-5.036, -1.45, 10.023], [-5.024, 1.444, 10.522], [-2.519, 1.457, 10.518], [-6.294, 3.638, 10.523], [-1.257, 3.632, 10.533], [-3.775, -0.726, 10.535], [-2.505, 5.804, 10.534], [-3.786, 3.641, 10.555], [-6.306, -0.723, 10.556], [-4.921, 1.376, 11.876], [-2.404, 5.738, 11.893], [-2.513, 1.474, 11.913], [-6.293, 3.649, 11.92], [-3.879, 3.695, 11.924], [-6.395, -0.673, 11.925], [-1.263, 3.625, 11.951], [-3.789, -0.738, 11.951], [-6.13, 2.111, 12.936], [-2.375, -0.061, 12.933], [-2.671, 2.981, 13.042], [-5.199, -1.385, 13.069], [-5.39, 2.721, 15.12], [-1.817, 0.65, 15.127], [-1.679, 5.04, 15.809], [-2.878, 2.931, 15.477], [-5.466, -1.549, 15.54], [-6.823, 0.352, 16.607], [-4.428, 4.768, 16.639], [-4.124, 0.768, 16.488], [-7.192, 4.379, 18.1], [-2.26, 4.182, 18.35], [-0.905, 2.086, 19.128], [-5.327, 1.661, 18.744], [-2.771, 0.19, 18.85], [-4.75, 4.118, 19.13], [-4.924, -0.7, 20.326], [-3.102, 2.458, 20.356]]}, "structure_relaxed_in_r2scan": {"lattice_angstrom": [[-1.259, 6.541, 0.0], [-6.294, -2.18, 0.0], [2.327, 1.597, 38.284]], "species": ["Ga", "Ga", "Pd", "Pd", "Ga", "Ga", "Ga", "Ga", "Ga", "Ga", "Ga", "Ga", "O", "O", "O", "O", "O", "O", "O", "O", "C", "C", "C", "C", "C", "C", "C", "C", "C", "C", "C", "C", "C", "C", "C", "C", "C", "C", "C", "C", "C", "C", "C", "C", "C", "C", "C", "C", "C", "C", "C", "C", "C", "C", "C", "C", "C", "C", "C", "C", "C", "C", "C", "C", "C", "C", "C", "C", "C", "C", "C", "C", "C", "C", "C", "C", "C", "C", "C", "C", "C", "C", "C", "C", "C", "C", "C", "C", "C", "C", "C", "C", "C", "C", "C", "C", "C", "C", "C", "C", "C", "C", "C", "C", "C", "C", "C", "C", "C", "C", "C", "C", "C", "C", "C", "C", "C", "C", "C", "C", "C", "C", "C", "C", "C", "C", "C", "C", "C", "C", "C", "C", "C", "C", "C", "C", "C", "C", "C", "C", "C", "C", "C", "C", "C", "C", "C", "C", "C", "C", "C", "C", "C", "C", "C", "C", "C", "C", "C", "C", "C", "C", "C", "C", "C", "C", "C", "C", "C", "C", "C", "C", "C", "C", "C", "C", "C", "C", "C", "C", "C", "C", "C", "C", "C", "C", "C", "C", "C", "C", "C", "C", "C", "C", "C", "C", "O", "O", "O", "O", "O", "O", "O", "O", "Ga", "Ga", "Ga", "Ga", "Ga", "Ga", "Ga", "Pd", "Pd", "Ga", "Ga", "Ga", "Ga", "Ga", "Pd", "Ga", "Ga", "Pd", "Ga", "Ga"], "cartesian_positions_angstrom": [[-1.352, 4.156, -16.818], [-2.992, 1.274, -16.809], [-5.244, 1.456, -15.454], [-2.626, 5.995, -15.456], [-6.409, 3.656, -15.139], [-3.85, -0.641, -15.143], [-3.433, 3.432, -15.309], [-0.77, 1.901, -15.356], [-5.182, 1.527, -13.022], [-2.655, 5.904, -13.022], [-2.408, 2.845, -13.03], [-4.891, -1.538, -12.954], [-2.518, 4.368, -11.949], [-3.784, 2.173, -11.953], [-0.006, 0.005, -11.94], [-5.049, 0.0, -11.94], [-2.629, 0.053, -11.915], [-1.167, 2.129, -11.94], [-6.396, 2.251, -11.917], [-4.914, 4.29, -11.9], [-2.539, 0.009, -10.558], [-1.26, 2.185, -10.573], [-6.312, 2.191, -10.559], [-5.027, 4.358, -10.546], [-2.522, 4.368, -10.542], [-3.785, 2.181, -10.546], [-0.008, 0.007, -10.535], [-5.043, 0.006, -10.534], [-2.519, 2.906, -10.04], [-5.034, -1.454, -10.028], [-6.294, 0.728, -10.02], [-3.779, 0.728, -10.013], [-5.036, 2.904, -10.015], [-3.773, 5.091, -10.013], [-1.259, 5.092, -10.016], [-1.263, 0.729, -10.024], [-6.294, 0.731, -8.483], [-2.518, 2.911, -8.49], [-3.774, 0.726, -8.476], [-5.031, 2.904, -8.48], [-1.259, 5.087, -8.48], [-3.769, 5.089, -8.48], [-5.035, -1.457, -8.486], [-1.258, 0.724, -8.484], [-6.291, -0.726, -7.97], [-6.291, 3.631, -7.966], [-3.772, 3.635, -7.963], [-2.512, 1.457, -7.972], [-3.774, -0.733, -7.968], [-1.259, 3.633, -7.964], [-2.511, 5.812, -7.96], [-5.031, 1.452, -7.962], [-6.294, 3.634, -6.423], [-6.298, -0.725, -6.429], [-2.519, 1.448, -6.428], [-3.78, 3.633, -6.423], [-3.779, -0.723, -6.428], [-1.261, 3.633, -6.423], [-2.516, 5.81, -6.422], [-5.036, 1.448, -6.425], [-2.518, -0.006, -5.908], [-6.293, 2.177, -5.913], [-1.262, 2.18, -5.912], [-5.037, -0.004, -5.909], [-5.036, 4.366, -5.911], [-3.777, 2.178, -5.911], [-1.258, 6.544, -5.909], [-2.52, 4.355, -5.909], [-2.52, -0.001, -4.366], [-6.298, 2.18, -4.37], [-1.266, 2.179, -4.37], [-5.042, -0.001, -4.369], [-7.557, 4.355, -4.367], [-5.042, 4.359, -4.368], [-2.523, 4.358, -4.369], [-3.782, 2.176, -4.369], [-5.042, -1.454, -3.854], [-6.301, 0.725, -3.855], [-3.781, 5.085, -3.856], [-3.781, 0.722, -3.854], [-5.038, 2.905, -3.854], [-1.264, 5.082, -3.852], [-1.261, 0.726, -3.854], [-2.525, 2.904, -3.855], [-5.036, -1.454, -2.313], [-6.294, 0.727, -2.313], [-3.777, 5.088, -2.313], [-3.777, 0.727, -2.313], [-5.036, 2.907, -2.313], [-1.259, 5.088, -2.313], [-1.259, 0.727, -2.313], [-2.518, 2.907, -2.313], [-3.777, -0.727, -1.799], [-5.036, 1.454, -1.799], [-2.518, 5.814, -1.799], [-2.518, 1.454, -1.799], [-3.777, 3.634, -1.799], [-6.294, 3.634, -1.799], [-6.294, -0.727, -1.799], [-1.259, 3.634, -1.799], [-3.777, -0.727, -0.257], [-5.036, 1.454, -0.257], [-2.518, 5.814, -0.257], [-2.518, 1.454, -0.257], [-3.777, 3.634, -0.257], [-6.294, 3.634, -0.257], [-6.294, -0.727, -0.257], [-1.259, 3.634, -0.257], [-2.518, 0.0, 0.257], [-3.777, 2.18, 0.257], [-6.294, -2.18, 0.257], [-1.259, 2.18, 0.257], [-2.518, 4.361, 0.257], [-5.036, 4.361, 0.257], [-5.036, 0.0, 0.257], [-6.294, 2.18, 0.257], [-2.518, 0.0, 1.799], [-3.777, 2.18, 1.799], [-6.294, -2.18, 1.799], [-1.259, 2.18, 1.799], [-2.518, 4.361, 1.799], [-5.036, 4.361, 1.799], [-5.036, 0.0, 1.799], [-6.294, 2.18, 1.799], [-1.259, 0.727, 2.313], [-2.518, 2.907, 2.313], [-5.036, -1.454, 2.313], [-6.294, 0.727, 2.313], [-1.259, 5.088, 2.313], [-3.777, 5.088, 2.313], [-3.777, 0.727, 2.313], [-5.036, 2.907, 2.313], [-1.26, 0.73, 3.855], [-2.519, 2.907, 3.855], [-5.035, -1.454, 3.854], [-6.297, 0.727, 3.855], [-1.262, 5.088, 3.854], [-3.778, 5.084, 3.854], [-3.782, 0.726, 3.855], [-5.04, 2.906, 3.855], [-2.52, 5.815, 4.366], [-3.78, 3.63, 4.371], [-2.522, 1.452, 4.367], [-5.038, 1.453, 4.371], [-3.776, -0.728, 4.37], [-1.261, 3.635, 4.368], [-6.298, 3.634, 4.37], [-6.293, -0.727, 4.369], [-2.518, 5.813, 5.908], [-2.521, 1.453, 5.908], [-3.781, 3.635, 5.913], [-1.263, 3.632, 5.909], [-5.035, 1.454, 5.913], [-6.296, 3.638, 5.912], [-6.298, -0.727, 5.911], [-3.78, -0.723, 5.911], [-2.52, 4.36, 6.426], [-3.775, 2.182, 6.428], [-5.037, 4.365, 6.427], [-1.262, 2.179, 6.426], [-6.296, 2.181, 6.418], [-0.002, 0.0, 6.427], [-5.04, -0.001, 6.427], [-2.517, -0.001, 6.423], [-2.516, 4.362, 7.969], [-6.296, 2.18, 7.956], [-3.774, 2.182, 7.97], [-1.257, 6.542, 7.969], [-1.261, 2.181, 7.967], [-2.519, 0.001, 7.96], [-5.036, 4.36, 7.968], [-5.036, -0.001, 7.968], [-3.772, 0.724, 8.476], [-5.036, 2.904, 8.481], [-6.294, 0.728, 8.482], [-1.251, 5.086, 8.478], [-2.515, 2.91, 8.491], [-1.258, 0.724, 8.482], [-3.775, 5.089, 8.483], [-5.032, -1.454, 8.489], [-3.766, 0.72, 10.008], [-1.255, 5.084, 10.014], [-5.032, 2.906, 10.015], [-6.293, 0.723, 10.018], [-1.253, 0.728, 10.017], [-3.777, 5.085, 10.019], [-2.514, 2.908, 10.035], [-5.031, -1.455, 10.034], [-5.006, 1.434, 10.543], [-2.505, 1.452, 10.541], [-6.284, 3.63, 10.546], [-1.246, 3.627, 10.551], [-3.768, -0.735, 10.552], [-2.494, 5.799, 10.556], [-3.77, 3.63, 10.569], [-6.284, -0.732, 10.574], [-4.913, 1.375, 11.888], [-2.409, 5.745, 11.906], [-2.513, 1.463, 11.935], [-6.296, 3.638, 11.943], [-3.867, 3.684, 11.923], [-6.382, -0.674, 11.926], [-1.255, 3.63, 11.963], [-3.785, -0.742, 11.96], [-6.127, 2.092, 12.987], [-2.39, -0.076, 12.985], [-2.653, 2.984, 13.065], [-5.187, -1.386, 13.096], [-5.397, 2.719, 15.173], [-1.805, 0.621, 15.178], [-1.676, 5.043, 15.979], [-2.875, 2.929, 15.493], [-5.458, -1.544, 15.574], [-6.801, 0.409, 16.519], [-4.366, 4.825, 16.522], [-4.117, 0.749, 16.481], [-7.186, 4.356, 18.159], [-2.221, 4.255, 18.477], [-0.913, 2.095, 19.079], [-5.294, 1.668, 18.708], [-2.739, 0.187, 18.821], [-4.731, 4.164, 19.079], [-4.889, -0.581, 20.24], [-3.182, 2.363, 20.271]]}}, {"contact_face": "(101)", "contact_strains_percent": [3.5, -2.4], "area_angstrom2": 38.4, "formula": "C140Ga33O14Pd6", "electron_barrier_eV": 4.18, "hole_barrier_eV": 1.12, "interface_energy_J_per_m2": -3.87, "k_mesh": [6, 6, 1], "largest_force_eV_per_angstrom": 0.271, "relaxation_settled": true, "thickest_mixed_layer_angstrom": 0.0, "contact_atoms": 39, "contact_atoms_over_3.6_angstrom_from_the_semiconductors": 31, "structure_from_the_learned_potential": {"lattice_angstrom": [[-1.259, 6.541, 0.0], [-5.035, -4.361, 0.0], [-0.566, -1.842, 40.764]], "species": ["Ga", "Ga", "Ga", "Ga", "Pd", "Ga", "Ga", "Ga", "Ga", "O", "O", "O", "O", "O", "O", "O", "C", "C", "C", "C", "C", "C", "C", "C", "C", "C", "C", "C", "C", "C", "C", "C", "C", "C", "C", "C", "C", "C", "C", "C", "C", "C", "C", "C", "C", "C", "C", "C", "C", "C", "C", "C", "C", "C", "C", "C", "C", "C", "C", "C", "C", "C", "C", "C", "C", "C", "C", "C", "C", "C", "C", "C", "C", "C", "C", "C", "C", "C", "C", "C", "C", "C", "C", "C", "C", "C", "C", "C", "C", "C", "C", "C", "C", "C", "C", "C", "C", "C", "C", "C", "C", "C", "C", "C", "C", "C", "C", "C", "C", "C", "C", "C", "C", "C", "C", "C", "C", "C", "C", "C", "C", "C", "C", "C", "C", "C", "C", "C", "C", "C", "C", "C", "C", "C", "C", "C", "C", "C", "C", "C", "C", "C", "C", "C", "C", "C", "C", "C", "C", "C", "C", "C", "C", "C", "C", "C", "O", "O", "O", "O", "O", "O", "O", "Ga", "Ga", "Ga", "Ga", "Ga", "Pd", "Ga", "Ga", "Ga", "Ga", "Pd", "Ga", "Ga", "Ga", "Ga", "Ga", "Pd", "Ga", "Ga", "Ga", "Ga", "Ga", "Pd", "Ga", "Ga", "Ga", "Ga", "Ga", "Pd", "Ga"], "cartesian_positions_angstrom": [[-1.189, 0.704, -13.506], [-4.303, 3.506, -13.228], [-2.014, 4.523, -13.265], [-3.667, 0.8, -13.194], [-5.019, -1.437, -13.06], [-5.001, -2.838, -11.004], [-3.574, 2.299, -10.976], [-1.442, -0.857, -11.01], [-5.055, -0.065, -10.984], [-1.298, 0.737, -9.937], [-5.029, 2.87, -9.894], [-3.728, 0.715, -9.897], [-1.258, 5.143, -9.898], [-2.641, -1.529, -9.881], [-2.382, 2.994, -9.863], [-5.033, -1.46, -9.801], [-2.504, 2.928, -8.495], [-2.529, -1.457, -8.507], [-1.261, 0.733, -8.504], [-5.029, 2.91, -8.477], [-3.778, 0.733, -8.477], [-1.256, 5.097, -8.483], [-5.032, -1.447, -8.429], [-1.261, -0.722, -7.984], [-2.516, 1.462, -7.973], [-5.036, 1.46, -7.961], [-5.034, -2.908, -7.962], [-3.776, 3.642, -7.961], [-3.774, -0.719, -7.948], [-1.255, 3.644, -7.942], [-1.258, -0.72, -6.428], [-5.036, -2.911, -6.419], [-5.028, 1.457, -6.418], [-2.514, 1.459, -6.421], [-3.773, 3.637, -6.421], [-3.769, -0.72, -6.416], [-1.257, 3.642, -6.413], [-5.03, -4.362, -5.906], [-3.773, 2.186, -5.908], [-2.514, 4.368, -5.906], [-1.257, 2.183, -5.907], [-2.513, 0.006, -5.905], [-3.773, -2.179, -5.906], [-5.03, 0.007, -5.897], [-2.517, 4.367, -4.368], [-1.255, 2.183, -4.37], [-3.777, 2.182, -4.368], [0.001, -0.001, -4.366], [-5.035, 0.001, -4.362], [-2.516, 0.002, -4.367], [-3.778, -2.18, -4.366], [-5.036, -1.453, -3.853], [-1.258, 5.09, -3.854], [-3.776, 0.728, -3.855], [-5.036, 2.908, -3.855], [-1.256, 0.73, -3.861], [-2.515, 2.91, -3.861], [-2.518, -1.452, -3.856], [-5.036, -1.454, -2.313], [-1.259, 5.088, -2.313], [-3.777, 0.727, -2.313], [-5.036, 2.907, -2.313], [-1.259, 0.727, -2.313], [-2.518, 2.907, -2.313], [-2.518, -1.454, -2.313], [-3.777, -0.727, -1.799], [-5.036, 1.454, -1.799], [-2.518, 1.454, -1.799], [-3.777, 3.634, -1.799], [-5.036, -2.907, -1.799], [-1.259, 3.634, -1.799], [-1.259, -0.727, -1.799], [-3.777, -0.727, -0.257], [-5.036, 1.454, -0.257], [-2.518, 1.454, -0.257], [-3.777, 3.634, -0.257], [-5.036, -2.907, -0.257], [-1.259, 3.634, -0.257], [-1.259, -0.727, -0.257], [-2.518, 0.0, 0.257], [-3.777, 2.18, 0.257], [-1.259, 2.18, 0.257], [-2.518, 4.361, 0.257], [-3.777, -2.18, 0.257], [-5.036, 0.0, 0.257], [-1.259, 6.541, 0.257], [-2.518, 0.0, 1.799], [-3.777, 2.18, 1.799], [-1.259, 2.18, 1.799], [-2.518, 4.361, 1.799], [-3.777, -2.18, 1.799], [-5.036, 0.0, 1.799], [-1.259, 6.541, 1.799], [-1.259, 0.727, 2.313], [-2.518, 2.907, 2.313], [-5.036, -1.454, 2.313], [-1.259, 5.088, 2.313], [-2.518, -1.454, 2.313], [-3.777, 0.727, 2.313], [-5.036, 2.907, 2.313], [-1.263, 0.728, 3.858], [-2.515, 2.907, 3.855], [-5.036, -1.45, 3.851], [-1.263, 5.088, 3.852], [-2.522, -1.453, 3.853], [-3.781, 0.727, 3.858], [-5.04, 2.908, 3.858], [-1.257, 3.637, 4.372], [-5.039, -2.901, 4.37], [-3.776, 3.635, 4.373], [-5.041, 1.452, 4.374], [-1.262, -0.729, 4.371], [-3.778, -0.727, 4.373], [-2.522, 1.456, 4.377], [-5.04, -2.906, 5.908], [-5.039, 1.453, 5.911], [-1.262, 3.633, 5.912], [-1.265, -0.726, 5.91], [-3.777, -0.726, 5.909], [-3.778, 3.63, 5.914], [-2.524, 1.449, 5.914], [-1.264, 2.178, 6.421], [-5.037, 0.0, 6.425], [-3.778, -2.181, 6.425], [-2.523, -0.0, 6.425], [-3.778, 2.176, 6.423], [-6.298, 2.18, 6.422], [-2.52, 4.362, 6.428], [-1.268, 2.18, 7.962], [-1.261, 6.534, 7.96], [-3.776, 2.178, 7.96], [-5.038, 0.004, 7.969], [-2.52, -0.004, 7.961], [-3.777, -2.185, 7.971], [-2.517, 4.359, 7.972], [-5.034, 2.894, 8.47], [-1.263, 0.72, 8.47], [-5.041, -1.448, 8.476], [-2.522, 2.907, 8.482], [-2.517, -1.455, 8.486], [-1.26, 5.086, 8.489], [-3.776, 0.728, 8.486], [-5.039, 2.896, 9.996], [-1.265, 0.729, 9.999], [-2.525, 2.909, 10.018], [-5.042, -1.447, 10.02], [-2.526, -1.456, 10.029], [-1.263, 5.089, 10.035], [-3.774, 0.728, 10.041], [-5.037, -2.91, 10.48], [-3.797, 3.622, 10.546], [-1.265, -0.725, 10.54], [-1.274, 3.637, 10.547], [-5.037, 1.446, 10.555], [-2.506, 1.467, 10.563], [-3.776, -0.728, 10.55], [-5.042, -2.907, 11.854], [-3.908, 3.535, 11.908], [-2.392, 1.552, 11.934], [-1.314, -0.702, 11.968], [-5.017, 1.406, 11.986], [-1.27, 3.674, 11.976], [-3.737, -0.737, 11.973], [-2.749, 4.264, 13.036], [-5.016, -4.293, 13.057], [-3.546, 0.832, 13.08], [-5.048, -1.522, 13.043], [-3.612, 3.695, 15.315], [-4.951, -2.874, 15.066], [-2.406, 1.431, 15.441], [-1.534, 5.628, 15.621], [-4.628, -0.313, 15.384], [-5.28, 3.738, 17.412], [-2.584, 4.501, 17.595], [-3.032, -0.24, 17.484], [-5.888, 1.624, 18.766], [-3.001, 2.229, 18.299], [-5.467, -1.047, 18.698], [-3.324, 5.018, 19.965], [-3.764, 0.627, 20.037], [-1.11, 1.161, 20.267], [-4.053, 2.886, 21.354], [-4.487, -1.248, 21.424], [-1.082, 5.446, 21.472], [-2.746, 0.65, 22.526], [-5.088, -3.18, 22.768], [-1.838, 3.268, 22.874], [-3.459, -1.496, 24.155], [-2.114, 6.036, 24.323], [-4.257, 2.3, 24.177], [-0.833, 1.974, 25.31], [-2.577, 3.874, 25.25], [-5.075, 0.176, 25.436]]}, "structure_relaxed_in_r2scan": {"lattice_angstrom": [[-1.259, 6.541, 0.0], [-5.035, -4.361, 0.0], [-0.519, -1.84, 40.7]], "species": ["Ga", "Ga", "Ga", "Ga", "Pd", "Ga", "Ga", "Ga", "Ga", "O", "O", "O", "O", "O", "O", "O", "C", "C", "C", "C", "C", "C", "C", "C", "C", "C", "C", "C", "C", "C", "C", "C", "C", "C", "C", "C", "C", "C", "C", "C", "C", "C", "C", "C", "C", "C", "C", "C", "C", "C", "C", "C", "C", "C", "C", "C", "C", "C", "C", "C", "C", "C", "C", "C", "C", "C", "C", "C", "C", "C", "C", "C", "C", "C", "C", "C", "C", "C", "C", "C", "C", "C", "C", "C", "C", "C", "C", "C", "C", "C", "C", "C", "C", "C", "C", "C", "C", "C", "C", "C", "C", "C", "C", "C", "C", "C", "C", "C", "C", "C", "C", "C", "C", "C", "C", "C", "C", "C", "C", "C", "C", "C", "C", "C", "C", "C", "C", "C", "C", "C", "C", "C", "C", "C", "C", "C", "C", "C", "C", "C", "C", "C", "C", "C", "C", "C", "C", "C", "C", "C", "C", "C", "C", "C", "C", "C", "O", "O", "O", "O", "O", "O", "O", "Ga", "Ga", "Ga", "Ga", "Ga", "Pd", "Ga", "Ga", "Ga", "Ga", "Pd", "Ga", "Ga", "Ga", "Ga", "Ga", "Pd", "Ga", "Ga", "Ga", "Ga", "Ga", "Pd", "Ga", "Ga", "Ga", "Ga", "Ga", "Pd", "Ga"], "cartesian_positions_angstrom": [[-1.235, 0.566, -13.295], [-4.247, 3.473, -13.12], [-1.957, 4.496, -13.314], [-3.668, 0.779, -13.18], [-4.988, -1.476, -13.081], [-5.008, -2.838, -11.005], [-3.573, 2.312, -10.947], [-1.452, -0.845, -10.996], [-5.061, -0.075, -11.0], [-1.297, 0.739, -9.926], [-5.037, 2.863, -9.894], [-3.733, 0.72, -9.912], [-1.262, 5.136, -9.904], [-2.646, -1.527, -9.882], [-2.376, 3.001, -9.854], [-5.031, -1.456, -9.812], [-2.499, 2.92, -8.49], [-2.526, -1.461, -8.51], [-1.259, 0.73, -8.499], [-5.03, 2.908, -8.481], [-3.775, 0.732, -8.49], [-1.258, 5.092, -8.486], [-5.032, -1.447, -8.435], [-1.26, -0.724, -7.987], [-2.515, 1.456, -7.98], [-5.036, 1.456, -7.968], [-5.032, -2.907, -7.966], [-3.772, 3.637, -7.966], [-3.768, -0.72, -7.954], [-1.257, 3.642, -7.944], [-1.256, -0.724, -6.432], [-5.032, -2.911, -6.423], [-5.028, 1.453, -6.421], [-2.515, 1.455, -6.432], [-3.771, 3.636, -6.425], [-3.769, -0.72, -6.418], [-1.253, 3.644, -6.415], [-5.03, -4.362, -5.91], [-3.771, 2.185, -5.909], [-2.513, 4.365, -5.908], [-1.256, 2.183, -5.912], [-2.511, 0.004, -5.908], [-3.771, -2.179, -5.911], [-5.029, 0.002, -5.9], [-2.513, 4.362, -4.366], [-1.256, 2.18, -4.368], [-3.767, 2.18, -4.365], [0.005, 0.002, -4.366], [-5.029, 0.001, -4.363], [-2.508, 0.003, -4.365], [-3.767, -2.179, -4.368], [-5.028, -1.455, -3.855], [-1.253, 5.09, -3.854], [-3.77, 0.726, -3.852], [-5.028, 2.908, -3.855], [-1.251, 0.728, -3.85], [-2.511, 2.909, -3.852], [-2.509, -1.451, -3.852], [-5.036, -1.454, -2.313], [-1.259, 5.088, -2.313], [-3.777, 0.727, -2.313], [-5.036, 2.907, -2.313], [-1.259, 0.727, -2.313], [-2.518, 2.907, -2.313], [-2.518, -1.454, -2.313], [-3.777, -0.727, -1.799], [-5.036, 1.454, -1.799], [-2.518, 1.454, -1.799], [-3.777, 3.634, -1.799], [-5.036, -2.907, -1.799], [-1.259, 3.634, -1.799], [-1.259, -0.727, -1.799], [-3.777, -0.727, -0.257], [-5.036, 1.454, -0.257], [-2.518, 1.454, -0.257], [-3.777, 3.634, -0.257], [-5.036, -2.907, -0.257], [-1.259, 3.634, -0.257], [-1.259, -0.727, -0.257], [-2.518, 0.0, 0.257], [-3.777, 2.18, 0.257], [-1.259, 2.18, 0.257], [-2.518, 4.361, 0.257], [-3.777, -2.18, 0.257], [-5.036, 0.0, 0.257], [-1.259, 6.541, 0.257], [-2.518, 0.0, 1.799], [-3.777, 2.18, 1.799], [-1.259, 2.18, 1.799], [-2.518, 4.361, 1.799], [-3.777, -2.18, 1.799], [-5.036, 0.0, 1.799], [-1.259, 6.541, 1.799], [-1.259, 0.727, 2.313], [-2.518, 2.907, 2.313], [-5.036, -1.454, 2.313], [-1.259, 5.088, 2.313], [-2.518, -1.454, 2.313], [-3.777, 0.727, 2.313], [-5.036, 2.907, 2.313], [-1.268, 0.721, 3.851], [-2.525, 2.904, 3.854], [-5.04, -1.456, 3.855], [-1.266, 5.085, 3.854], [-2.522, -1.459, 3.854], [-3.784, 0.724, 3.852], [-5.045, 2.905, 3.854], [-1.266, 3.63, 4.365], [-5.046, -2.911, 4.363], [-3.784, 3.629, 4.363], [-5.042, 1.451, 4.364], [-1.266, -0.731, 4.366], [-3.78, -0.73, 4.365], [-2.524, 1.45, 4.361], [-5.048, -2.915, 5.904], [-5.049, 1.443, 5.905], [-1.268, 3.623, 5.909], [-1.273, -0.737, 5.905], [-3.786, -0.739, 5.907], [-3.788, 3.627, 5.906], [-2.534, 1.447, 5.902], [-1.273, 2.168, 6.422], [-5.043, -0.01, 6.421], [-3.79, -2.191, 6.422], [-2.531, -0.007, 6.42], [-3.79, 2.172, 6.42], [-6.31, 2.17, 6.417], [-2.527, 4.353, 6.42], [-1.271, 2.178, 7.962], [-1.276, 6.53, 7.954], [-3.791, 2.171, 7.96], [-5.044, -0.002, 7.964], [-2.53, -0.009, 7.961], [-3.787, -2.187, 7.962], [-2.534, 4.354, 7.962], [-5.053, 2.892, 8.464], [-1.275, 0.718, 8.468], [-5.046, -1.452, 8.475], [-2.532, 2.902, 8.476], [-2.532, -1.459, 8.482], [-1.273, 5.08, 8.474], [-3.784, 0.719, 8.487], [-5.046, 2.9, 9.991], [-1.275, 0.729, 10.002], [-2.53, 2.915, 10.015], [-5.046, -1.446, 10.02], [-2.525, -1.455, 10.031], [-1.271, 5.091, 10.031], [-3.78, 0.731, 10.042], [-5.047, -2.907, 10.476], [-3.808, 3.622, 10.538], [-1.272, -0.718, 10.547], [-1.28, 3.642, 10.548], [-5.042, 1.45, 10.552], [-2.517, 1.474, 10.558], [-3.781, -0.726, 10.551], [-5.048, -2.908, 11.843], [-3.932, 3.546, 11.892], [-2.396, 1.541, 11.926], [-1.312, -0.702, 11.975], [-5.028, 1.404, 11.977], [-1.298, 3.69, 11.974], [-3.743, -0.757, 11.97], [-2.79, 4.278, 13.016], [-5.008, -4.277, 13.063], [-3.544, 0.809, 13.056], [-5.093, -1.527, 13.032], [-3.513, 3.932, 15.336], [-4.814, -2.845, 15.051], [-2.178, 1.662, 15.6], [-1.275, 5.654, 15.718], [-4.425, -0.257, 15.257], [-5.221, 3.715, 17.401], [-2.514, 4.5, 17.628], [-2.942, -0.226, 17.387], [-5.843, 1.661, 18.817], [-3.061, 2.246, 18.358], [-5.431, -1.038, 18.699], [-3.347, 4.931, 20.016], [-3.699, 0.548, 20.04], [-1.146, 1.271, 20.235], [-4.042, 2.803, 21.327], [-4.59, -1.248, 21.46], [-1.14, 5.391, 21.621], [-2.461, 0.333, 22.437], [-5.054, -3.232, 22.876], [-1.783, 3.181, 22.944], [-3.283, -1.434, 24.068], [-1.835, 6.32, 25.062], [-4.178, 2.393, 24.094], [-0.672, 2.261, 25.297], [-2.522, 3.984, 25.22], [-4.843, 0.315, 25.407]]}}, {"contact_face": "(101)", "contact_strains_percent": [3.5, -2.4], "area_angstrom2": 38.4, "formula": "C140Ga33O14Pd6", "electron_barrier_eV": 4.14, "hole_barrier_eV": 1.16, "interface_energy_J_per_m2": -3.71, "k_mesh": [6, 6, 1], "largest_force_eV_per_angstrom": 0.246, "relaxation_settled": true, "thickest_mixed_layer_angstrom": 0.0, "contact_atoms": 39, "contact_atoms_over_3.6_angstrom_from_the_semiconductors": 31, "structure_from_the_learned_potential": {"lattice_angstrom": [[-1.259, 6.541, 0.0], [-5.035, -4.361, 0.0], [1.474, 1.827, 40.653]], "species": ["Ga", "Ga", "Ga", "Ga", "Pd", "Ga", "Ga", "Ga", "Ga", "O", "O", "O", "O", "O", "O", "O", "C", "C", "C", "C", "C", "C", "C", "C", "C", "C", "C", "C", "C", "C", "C", "C", "C", "C", "C", "C", "C", "C", "C", "C", "C", "C", "C", "C", "C", "C", "C", "C", "C", "C", "C", "C", "C", "C", "C", "C", "C", "C", "C", "C", "C", "C", "C", "C", "C", "C", "C", "C", "C", "C", "C", "C", "C", "C", "C", "C", "C", "C", "C", "C", "C", "C", "C", "C", "C", "C", "C", "C", "C", "C", "C", "C", "C", "C", "C", "C", "C", "C", "C", "C", "C", "C", "C", "C", "C", "C", "C", "C", "C", "C", "C", "C", "C", "C", "C", "C", "C", "C", "C", "C", "C", "C", "C", "C", "C", "C", "C", "C", "C", "C", "C", "C", "C", "C", "C", "C", "C", "C", "C", "C", "C", "C", "C", "C", "C", "C", "C", "C", "C", "C", "C", "C", "C", "C", "C", "C", "O", "O", "O", "O", "O", "O", "O", "Ga", "Ga", "Ga", "Ga", "Pd", "Ga", "Ga", "Ga", "Ga", "Ga", "Pd", "Ga", "Ga", "Ga", "Ga", "Ga", "Pd", "Ga", "Ga", "Ga", "Ga", "Ga", "Pd", "Ga", "Ga", "Ga", "Ga", "Ga", "Pd", "Ga"], "cartesian_positions_angstrom": [[-1.074, 2.769, -15.869], [-3.713, 0.263, -15.821], [-2.737, 4.676, -15.449], [-5.587, 1.98, -14.986], [-3.841, -2.094, -14.957], [-3.76, 0.736, -13.1], [-0.95, -0.654, -13.032], [-3.849, 3.631, -13.015], [-5.224, -1.643, -13.01], [-2.478, -0.064, -12.003], [-5.083, -0.014, -11.992], [-2.466, 4.347, -11.96], [-3.776, 2.168, -11.926], [-1.401, 2.101, -11.911], [-6.153, 2.283, -11.873], [-3.788, -2.126, -11.868], [-2.5, -0.015, -10.558], [-5.034, -0.015, -10.555], [-1.27, 2.167, -10.542], [-2.51, 4.358, -10.535], [-6.277, 2.187, -10.519], [-3.771, 2.179, -10.52], [-3.774, -2.182, -10.489], [-3.769, 0.718, -10.05], [-1.25, 5.078, -10.025], [-1.256, 0.723, -10.013], [-2.508, -1.46, -10.008], [-5.037, -1.464, -10.012], [-2.514, 2.906, -10.011], [-5.029, 2.903, -9.984], [-3.773, 0.715, -8.491], [-1.26, 0.716, -8.48], [-1.25, 5.08, -8.483], [-2.509, -1.454, -8.47], [-5.037, -1.455, -8.473], [-2.514, 2.906, -8.476], [-5.028, 2.903, -8.465], [-5.03, 1.447, -7.964], [-3.772, -0.731, -7.966], [-1.25, -0.735, -7.96], [-5.034, -2.914, -7.963], [-2.517, 1.447, -7.968], [-3.77, 3.629, -7.957], [-1.256, 3.63, -7.962], [-5.03, 1.448, -6.423], [-3.774, -0.735, -6.425], [-1.254, -0.73, -6.421], [-2.52, 1.451, -6.426], [-5.036, -2.91, -6.425], [-3.774, 3.63, -6.42], [-1.258, 3.63, -6.423], [-3.774, 2.175, -5.907], [-3.776, -2.188, -5.906], [-2.516, 4.358, -5.908], [-1.255, 6.538, -5.91], [-2.516, -0.003, -5.91], [-1.259, 2.174, -5.91], [-5.031, -0.005, -5.909], [-3.774, 2.176, -4.368], [-3.78, -2.182, -4.366], [-1.259, 2.18, -4.37], [-5.035, -4.364, -4.369], [-2.517, 4.362, -4.369], [-2.514, -0.007, -4.367], [-5.035, 0.0, -4.369], [-5.037, -1.453, -3.854], [-1.258, 5.086, -3.854], [-3.773, 0.721, -3.854], [-5.035, 2.902, -3.856], [-1.257, 0.725, -3.857], [-2.516, 2.907, -3.853], [-2.52, -1.461, -3.852], [-5.036, -1.454, -2.313], [-1.259, 5.088, -2.313], [-3.777, 0.727, -2.313], [-5.036, 2.907, -2.313], [-1.259, 0.727, -2.313], [-2.518, 2.907, -2.313], [-2.518, -1.454, -2.313], [-3.777, -0.727, -1.799], [-5.036, 1.454, -1.799], [-2.518, 1.454, -1.799], [-3.777, 3.634, -1.799], [-5.036, -2.907, -1.799], [-1.259, 3.634, -1.799], [-1.259, -0.727, -1.799], [-3.777, -0.727, -0.257], [-5.036, 1.454, -0.257], [-2.518, 1.454, -0.257], [-3.777, 3.634, -0.257], [-5.036, -2.907, -0.257], [-1.259, 3.634, -0.257], [-1.259, -0.727, -0.257], [-2.518, 0.0, 0.257], [-3.777, 2.18, 0.257], [-1.259, 2.18, 0.257], [-2.518, 4.361, 0.257], [-3.777, -2.18, 0.257], [-5.036, 0.0, 0.257], [-1.259, 6.541, 0.257], [-2.518, 0.0, 1.799], [-3.777, 2.18, 1.799], [-1.259, 2.18, 1.799], [-2.518, 4.361, 1.799], [-3.777, -2.18, 1.799], [-5.036, 0.0, 1.799], [-1.259, 6.541, 1.799], [-1.259, 0.727, 2.313], [-2.518, 2.907, 2.313], [-5.036, -1.454, 2.313], [-1.259, 5.088, 2.313], [-2.518, -1.454, 2.313], [-3.777, 0.727, 2.313], [-5.036, 2.907, 2.313], [-1.256, 0.728, 3.855], [-2.517, 2.907, 3.855], [-5.036, -1.451, 3.855], [-1.254, 5.092, 3.851], [-2.512, -1.454, 3.857], [-3.772, 0.727, 3.853], [-5.035, 2.908, 3.856], [-1.258, 3.64, 4.361], [-1.253, -0.724, 4.361], [-3.775, 3.633, 4.367], [-5.034, -2.904, 4.367], [-2.516, 1.452, 4.367], [-5.032, 1.453, 4.366], [-3.774, -0.727, 4.365], [-1.262, 3.634, 5.897], [-2.52, 1.454, 5.905], [-5.035, -2.907, 5.905], [-3.78, 3.635, 5.904], [-1.262, -0.721, 5.899], [-5.038, 1.451, 5.907], [-3.778, -0.731, 5.904], [-1.259, 2.179, 6.41], [-2.518, 4.366, 6.411], [-3.783, 2.178, 6.42], [-3.775, -2.183, 6.422], [-5.038, -0.003, 6.415], [-1.261, 6.544, 6.424], [-2.523, -0.001, 6.422], [-1.258, 2.178, 7.938], [-2.518, 4.366, 7.946], [-3.77, -2.18, 7.962], [-5.037, 0.0, 7.956], [-3.775, 2.179, 7.965], [-2.52, 0.001, 7.962], [-6.3, 2.186, 7.976], [-2.511, 2.911, 8.434], [-5.034, -1.459, 8.449], [-1.259, 5.097, 8.478], [-3.777, 0.714, 8.476], [-5.038, 2.911, 8.483], [-2.503, -1.455, 8.498], [-1.277, 0.734, 8.5], [-5.018, -1.513, 9.845], [-2.507, 2.911, 9.83], [-2.368, -1.518, 9.874], [-1.4, 0.782, 9.878], [-1.219, 5.141, 9.892], [-3.81, 0.666, 9.894], [-5.044, 2.959, 9.902], [-1.279, 3.649, 10.942], [-3.715, 2.163, 10.966], [-3.607, -0.912, 10.984], [-0.18, 0.161, 11.002], [-5.078, -0.91, 12.981], [-4.905, 1.588, 13.039], [-2.477, 3.282, 13.394], [-2.781, -1.306, 13.865], [-5.25, -3.155, 13.993], [-5.09, 0.114, 15.3], [-4.046, 2.697, 15.258], [-2.337, 0.732, 15.492], [-2.265, 4.099, 16.621], [-6.102, 2.442, 16.6], [-3.597, -1.582, 16.674], [-3.563, 1.833, 17.78], [-1.737, -0.195, 18.01], [-0.838, 2.375, 18.2], [-5.78, 1.421, 19.311], [-3.73, -0.564, 19.355], [-2.925, 3.968, 19.37], [-1.583, 0.847, 20.499], [-0.687, 3.393, 20.693], [-3.873, -2.985, 20.89], [-3.854, 0.438, 22.023], [-2.576, 2.96, 22.161], [-1.423, 5.654, 22.027], [-5.117, -1.866, 23.248], [-4.681, 2.69, 23.386], [-2.36, -1.277, 23.372]]}, "structure_relaxed_in_r2scan": {"lattice_angstrom": [[-1.259, 6.541, 0.0], [-5.035, -4.361, 0.0], [2.259, 1.911, 40.7]], "species": ["Ga", "Ga", "Ga", "Ga", "Pd", "Ga", "Ga", "Ga", "Ga", "O", "O", "O", "O", "O", "O", "O", "C", "C", "C", "C", "C", "C", "C", "C", "C", "C", "C", "C", "C", "C", "C", "C", "C", "C", "C", "C", "C", "C", "C", "C", "C", "C", "C", "C", "C", "C", "C", "C", "C", "C", "C", "C", "C", "C", "C", "C", "C", "C", "C", "C", "C", "C", "C", "C", "C", "C", "C", "C", "C", "C", "C", "C", "C", "C", "C", "C", "C", "C", "C", "C", "C", "C", "C", "C", "C", "C", "C", "C", "C", "C", "C", "C", "C", "C", "C", "C", "C", "C", "C", "C", "C", "C", "C", "C", "C", "C", "C", "C", "C", "C", "C", "C", "C", "C", "C", "C", "C", "C", "C", "C", "C", "C", "C", "C", "C", "C", "C", "C", "C", "C", "C", "C", "C", "C", "C", "C", "C", "C", "C", "C", "C", "C", "C", "C", "C", "C", "C", "C", "C", "C", "C", "C", "C", "C", "C", "C", "O", "O", "O", "O", "O", "O", "O", "Ga", "Ga", "Ga", "Ga", "Pd", "Ga", "Ga", "Ga", "Ga", "Ga", "Pd", "Ga", "Ga", "Ga", "Ga", "Ga", "Pd", "Ga", "Ga", "Ga", "Ga", "Ga", "Pd", "Ga", "Ga", "Ga", "Ga", "Ga", "Pd", "Ga"], "cartesian_positions_angstrom": [[-1.369, 2.818, -15.864], [-3.713, 0.244, -15.426], [-3.073, 4.844, -15.287], [-5.735, 1.796, -15.341], [-4.194, -2.281, -15.041], [-3.626, 0.77, -13.051], [-0.94, -0.682, -13.039], [-3.923, 3.636, -13.063], [-5.262, -1.595, -13.006], [-2.446, -0.079, -11.954], [-5.063, 0.028, -12.017], [-2.483, 4.32, -11.976], [-3.787, 2.192, -11.927], [-1.411, 2.095, -11.905], [-6.16, 2.304, -11.904], [-3.809, -2.1, -11.884], [-2.495, -0.008, -10.539], [-5.037, 0.003, -10.57], [-1.276, 2.173, -10.544], [-2.516, 4.36, -10.551], [-6.28, 2.2, -10.542], [-3.776, 2.192, -10.52], [-3.781, -2.172, -10.502], [-3.77, 0.727, -10.055], [-1.256, 5.092, -10.044], [-1.253, 0.73, -10.011], [-2.513, -1.452, -10.014], [-5.04, -1.45, -10.029], [-2.517, 2.914, -10.013], [-5.032, 2.911, -9.997], [-3.78, 0.724, -8.492], [-1.26, 0.724, -8.476], [-1.258, 5.086, -8.486], [-2.514, -1.453, -8.474], [-5.043, -1.449, -8.484], [-2.516, 2.911, -8.475], [-5.03, 2.911, -8.469], [-5.037, 1.454, -7.967], [-3.779, -0.726, -7.968], [-1.257, -0.727, -7.965], [-5.036, -2.907, -7.966], [-2.52, 1.452, -7.97], [-3.772, 3.635, -7.956], [-1.257, 3.637, -7.963], [-5.032, 1.449, -6.422], [-3.778, -0.725, -6.424], [-1.258, -0.725, -6.425], [-2.52, 1.449, -6.427], [-5.036, -2.908, -6.426], [-3.779, 3.632, -6.42], [-1.261, 3.632, -6.422], [-3.773, 2.178, -5.908], [-3.777, -2.179, -5.911], [-2.52, 4.361, -5.912], [-1.256, 6.539, -5.91], [-2.518, -0.002, -5.908], [-1.26, 2.176, -5.914], [-5.036, -0.004, -5.907], [-3.779, 2.18, -4.367], [-3.779, -2.182, -4.369], [-1.26, 2.178, -4.372], [-5.035, -4.361, -4.367], [-2.518, 4.358, -4.371], [-2.518, -0.001, -4.365], [-5.034, -0.001, -4.364], [-5.038, -1.457, -3.855], [-1.26, 5.086, -3.854], [-3.775, 0.728, -3.854], [-5.036, 2.906, -3.853], [-1.258, 0.726, -3.854], [-2.517, 2.904, -3.855], [-2.517, -1.457, -3.856], [-5.036, -1.454, -2.313], [-1.259, 5.088, -2.313], [-3.777, 0.727, -2.313], [-5.036, 2.907, -2.313], [-1.259, 0.727, -2.313], [-2.518, 2.907, -2.313], [-2.518, -1.454, -2.313], [-3.777, -0.727, -1.799], [-5.036, 1.454, -1.799], [-2.518, 1.454, -1.799], [-3.777, 3.634, -1.799], [-5.036, -2.907, -1.799], [-1.259, 3.634, -1.799], [-1.259, -0.727, -1.799], [-3.777, -0.727, -0.257], [-5.036, 1.454, -0.257], [-2.518, 1.454, -0.257], [-3.777, 3.634, -0.257], [-5.036, -2.907, -0.257], [-1.259, 3.634, -0.257], [-1.259, -0.727, -0.257], [-2.518, 0.0, 0.257], [-3.777, 2.18, 0.257], [-1.259, 2.18, 0.257], [-2.518, 4.361, 0.257], [-3.777, -2.18, 0.257], [-5.036, 0.0, 0.257], [-1.259, 6.541, 0.257], [-2.518, 0.0, 1.799], [-3.777, 2.18, 1.799], [-1.259, 2.18, 1.799], [-2.518, 4.361, 1.799], [-3.777, -2.18, 1.799], [-5.036, 0.0, 1.799], [-1.259, 6.541, 1.799], [-1.259, 0.727, 2.313], [-2.518, 2.907, 2.313], [-5.036, -1.454, 2.313], [-1.259, 5.088, 2.313], [-2.518, -1.454, 2.313], [-3.777, 0.727, 2.313], [-5.036, 2.907, 2.313], [-1.26, 0.729, 3.854], [-2.521, 2.906, 3.855], [-5.037, -1.453, 3.854], [-1.261, 5.09, 3.853], [-2.519, -1.452, 3.855], [-3.779, 0.728, 3.855], [-5.038, 2.908, 3.853], [-1.26, 3.635, 4.364], [-1.26, -0.724, 4.369], [-3.779, 3.634, 4.367], [-5.035, -2.908, 4.369], [-2.52, 1.452, 4.369], [-5.038, 1.455, 4.368], [-3.778, -0.727, 4.368], [-1.263, 3.636, 5.903], [-2.527, 1.452, 5.909], [-5.038, -2.907, 5.91], [-3.778, 3.633, 5.91], [-1.263, -0.725, 5.912], [-5.043, 1.455, 5.91], [-3.781, -0.726, 5.909], [-1.265, 2.178, 6.414], [-2.518, 4.363, 6.419], [-3.787, 2.177, 6.427], [-3.775, -2.183, 6.425], [-5.041, 0.003, 6.422], [-1.265, 6.543, 6.434], [-2.524, -0.002, 6.427], [-1.263, 2.176, 7.947], [-2.519, 4.363, 7.956], [-3.777, -2.183, 7.969], [-5.039, -0.0, 7.964], [-3.788, 2.175, 7.978], [-2.522, -0.004, 7.971], [-6.305, 2.184, 7.988], [-2.522, 2.904, 8.444], [-5.041, -1.461, 8.456], [-1.261, 5.094, 8.486], [-3.779, 0.711, 8.492], [-5.048, 2.908, 8.498], [-2.505, -1.46, 8.5], [-1.279, 0.732, 8.509], [-5.033, -1.514, 9.847], [-2.529, 2.905, 9.84], [-2.378, -1.526, 9.872], [-1.403, 0.805, 9.887], [-1.231, 5.143, 9.901], [-3.814, 0.665, 9.908], [-5.06, 2.949, 9.922], [-1.284, 3.627, 10.95], [-3.732, 2.163, 10.981], [-3.621, -0.935, 10.975], [-0.216, 0.142, 11.023], [-5.053, -0.874, 12.983], [-4.85, 1.606, 13.087], [-2.432, 3.331, 13.464], [-2.722, -1.275, 13.753], [-5.34, -3.191, 13.762], [-5.197, 0.104, 15.336], [-4.099, 2.66, 15.323], [-2.376, 0.74, 15.366], [-2.316, 4.103, 16.696], [-6.252, 2.746, 16.517], [-3.578, -1.51, 16.571], [-3.641, 1.887, 17.737], [-1.807, -0.205, 17.974], [-0.906, 2.404, 18.229], [-5.871, 1.496, 19.231], [-3.847, -0.436, 19.311], [-2.973, 3.973, 19.433], [-1.678, 0.832, 20.529], [-0.71, 3.266, 20.743], [-3.846, -3.046, 20.888], [-3.879, 0.4, 21.942], [-2.325, 2.831, 22.594], [-1.402, 5.587, 21.854], [-4.816, -1.861, 23.325], [-4.668, 2.527, 23.22], [-2.199, -1.2, 23.282]]}}], "notes_on_the_results": {"notes": ["the search could add or remove atoms at the chemical potentials given, as if from a reservoir, and the interface energy includes what that gained; had the two crystals been their only source, with pure elements left over, the same cells would give −3.77 J/m², or less if those elements reacted in turn"]}, "run_times": ["structure search with the learned potential PET-MAD, 3 runs (193 to 224 atoms): 1,053 to 1,631 s each on 16 vCPUs (AMD EPYC, Intel Xeon).", "r²SCAN relaxation in our DFT code, 3 runs (193 to 224 atoms): 218 to 594 s each on 16 vCPUs (AMD EPYC, Intel Xeon).", "r²SCAN single point in our DFT code, 3 runs (193 to 224 atoms): 395 to 1,117 s each on 16 vCPUs (AMD EPYC)."]}